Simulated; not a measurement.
{"formula": "PrGdZn2As2O2", "space_group": "P4mm", "property": "refractive index and optical absorption", "method": {"name": "r²SCAN by independent particles, moved to HSE06's gap, without excitons, local fields, phonons or spin–orbit coupling", "program": "our DFT code", "known_error": "We have no test on magnets or with 4f electrons held in the core, and in our tests on 54 other crystals with direct gaps over 1.2 eV, it missed the refractive index measured below the gap by 3% on average."}, "notes": ["In a magnet one shift for all transitions is crude, and those within an ion's own shell, which colour many such crystals, are missing. The 4f electrons of Pr are held in the core, so every transition from or to them is missing, and the real crystal can absorb light below these onsets. r²SCAN misplaces the f levels of Gd, so the transitions from or to them are unreliable.", "Spin–orbit coupling, which is left out, may lower the onsets.", "The onsets share the error of HSE06's gap. In our tests on six semiconductors with 4f electrons in the core, HSE06's gap was narrower than the measured one, mostly an edge of absorption, by 0.35 eV on average and by up to 0.6.", "The remaining notes are on the crystal's structure and ground state.", "Pr is calculated as trivalent, with its 4f electrons held in the core, so their moment and levels are left out. Its PAW file is pslibrary's, regenerated with an added f projector that was set by agreement with VASP.", "Pr's filled 4f level can really lie above the anions' bands, and narrow the gap greatly.", "The gap in r²SCAN is typically 20 to 30% too narrow, by our tests.", "r²SCAN can choose the wrong magnetic order, or give one to a crystal that really has none."], "caution": "Some of these results are doubtful; see the notes after them.", "structure": {"cell": {"a": 4.016, "c": 9.011}, "sites": [["Pr", "1a", 0, 0, 0], ["Gd", "1b", 0.5, 0.5, 0.2585], ["Zn", "2c", 0.5, 0, 0.6308], ["As", "1a", 0, 0, 0.458], ["As", "1b", 0.5, 0.5, 0.8064], ["O", "2c", 0.5, 0, 0.1389]], "relaxed_in": "r²SCAN", "starting_structure": "a calculated one from the Open Quantum Materials Database"}, "values": {"refractive_index_at_long_wavelengths": 2.97, "electronic_permittivity": 8.84, "refractive_index_at_589_nm": 3.31, "refractive_index_at_589_nm_by_polarisation": {"across c": 3.4, "along c": 3.11}, "birefringence_at_long_wavelengths": 0.177, "birefringence_at_589_nm": 0.294, "abbe_number": null, "onset_of_direct_absorption_at_1_per_μm_eV": 2.63, "onset_above_band_gap_eV": 0.96, "onset_of_direct_absorption_at_10_per_μm_eV": 3.04, "direct_absorption_at_589_nm_per_μm": 0.27, "efficiency_of_an_ideal_solar_cell_0.5_μm_thick_by_direct_absorption_percent": 10.3}, "ground_state": {"method": "r²SCAN", "program": "our DFT code", "energy_above_hull_meV_per_atom": 2, "magnetic_order_without_the_4f_moments_of_Pr": "antiferromagnetic"}, "notes_on_the_results": {"notes": ["Every transition is moved up by 0.42 eV, which makes the least direct gap 1.67 eV, as in HSE06. That is also its band gap.", "The transition across r²SCAN's least direct gap is forbidden or nearly so: its Kane energy 2|p|²/m is under 0.01 eV. The first transition at that point whose mean Kane energy is 1 eV or more lies 0.99 eV higher.", "Direct absorption that is under 1 per μm, but can still matter in a thick piece, begins at the least direct gap of 1.67 eV.", "Some polarisation reaches 1 per μm at 2.58 eV, and at 2.81 eV all of them do, a spread of 0.23 eV. By axis, it is first reached at 2.58 eV across c and 2.81 eV along c.", "Up to 9 eV, the mean ε₂, smoothed by 0.1 eV, has a peak of 18 at 4.7 eV.", "Light of 589 nm lies above the direct gap, so the index there is the real part of a complex one, which we haven't tested and which can change fast with the wavelength. The mean index rises by 0.3398 from 656 to 486 nm, for an Abbe number of 6.8, which doesn't count, since the crystal absorbs at or near those wavelengths.", "Sunlight (AM1.5G) offers 23.5 mA/cm² above the band gap of 1.67 eV, of which a film 500 nm thick on a mirror, with no reflection at its front, absorbs 8.4. With only the radiative loss of a perfect absorber with that gap, a film's efficiency would be 10.3%."]}, "run_times": {"this_property": ["Our DFT code, HSE06 single point, 2 runs (16 atoms, 32 k-points, spin-polarised): 1.9 to 2.8 min each on 16 vCPUs.", "Our DFT code, PBEsol+U single point (16 atoms, 8 k-points, spin-polarised): 14 s on 4 vCPUs (Intel Xeon).", "Our DFT code, r²SCAN single point with independent-particle optics (16 atoms, 128 k-points, 187 bands, k·p interpolation between the k-points, spin-polarised): 9.7 min on 4 vCPUs (Intel Xeon).", "Our DFT code, r²SCAN single point with independent-particle optics (16 atoms, 128 k-points, 1 k-point for the optics, 57 empty bands, spin-polarised): 5.3 min on 4 vCPUs (Intel Xeon).", "Together these used 2.3 vCPU-hours."]}}